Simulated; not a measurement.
{"formula": "SrMnPdAs2", "space_group": "I-4m2", "property": "band gap", "method": {"name": "HSE06, without phonons or spin–orbit coupling", "program": "dft", "known_error": "In our tests HSE06 closed several narrow gaps, of up to 0.3 eV, and an optical one of 0.75 eV. A zero can also be false where the real crystal has a lower symmetry."}, "notes": ["The run keeps the crystal's symmetry, so it could miss a gap that needs orbitals or charges to order.", "The remaining notes are on the crystal's structure and ground state.", "r²SCAN can give a metal moments that are too large, or that the real one lacks, and can choose the wrong order."], "caution": "The crystal's structure or ground state is in some doubt; see the notes after the results.", "values": {"band_gap_eV": 0.0}, "structure": {"cell": {"a": 4.208, "c": 11.728}, "sites": [["Sr", "2a", 0, 0, 0], ["Mn", "2c", 0, 0.5, 0.25], ["Pd", "2d", 0, 0.5, 0.75], ["As", "4e", 0, 0, 0.3712]], "relaxed_in": "r²SCAN", "starting_structure": "a calculated one from the Alexandria database"}, "ground_state": {"method": "r²SCAN", "program": "dft", "energy_above_hull_meV_per_atom": 53, "band_gap_eV": 0.0, "magnetic_order": "antiferromagnetic"}, "notes_on_the_results": {"notes": ["The remaining notes are on the crystal's structure and ground state.", "In its magnetic order, a distortion shifts atoms by up to 0.06 Å, which is averaged out in the structure that is given."]}, "run_times": {"this_property": ["HSE06 single point with band energies (20 atoms, 50 k-points, bands at 8 k-points, spin-polarised): 2.5 min on 32 vCPUs (AMD EPYC).", "HSE06 single point (20 atoms, 50 k-points, spin-polarised): 2.4 min on 16 vCPUs (AMD EPYC).", "Together these used 2.0 vCPU-hours."]}}